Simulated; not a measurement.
{"formula": "AgCuF3", "space_group": "C2/c", "property": "a calculation that gave no result", "of": {"calculation": "magnetocrystalline anisotropy", "settings": {"functional": "r2SCAN", "self-consistent": false}}, "method": {"name": "magnetocrystalline anisotropy, for the crystal as relaxed in r²SCAN+U (U = 3 eV on Cu)", "program": "dft"}, "notes": ["The remaining notes are on the crystal's structure and ground state.", "In our tests on five chlorides and bromides, the gap in r²SCAN with a U was up to 1.5 eV too narrow. We have tested no fluoride, whose gap may be several eV too narrow.", "r²SCAN+U can choose the wrong magnetic order, or give one to a crystal that really has none.", "Where Cu is beyond divalent, the gap and the moments can be false: r²SCAN with a U gave both to LaCuO₃, whose films are paramagnetic metals (Wang et al., arXiv:2504.07369, 2025).", "With a U, an order of the d orbitals can distort a crystal far more than it really does."], "structure": {"cell": {"a": 9.427, "b": 5.764, "c": 5.698, "beta": 126.79}, "sites": [["Ag", "4e", 0, 0.2437, 0.25], ["Cu", "4c", 0.25, 0.25, 0], ["F", "4e", 0, 0.6538, 0.25], ["F", "8f", 0.1991, 0.0227, 0.1784]], "relaxed_in": "r²SCAN+U (U = 3 eV on Cu)", "starting_structure": "a calculated one from the Alexandria database"}, "ground_state": {"method": "r²SCAN+U", "program": "dft", "energy_above_hull_meV_per_atom": 1, "magnetic_order": "antiferromagnetic"}, "notes_on_the_results": {"notes": ["The anisotropy is not settled, since second variation couldn't be solved, and self-consistent runs alone aren't made for an order of so low a symmetry. The finest k-mesh has 36 points, with a smearing of 0.05 eV.", "The remaining notes are on the crystal's structure and ground state.", "The crystal's relaxation began in space group Imma with 10 atoms in the primitive cell, and didn't keep that symmetry."]}, "run_times": {"this_calculation": ["r²SCAN single point with force-theorem magnetic anisotropy, stopped by an error (20 atoms, 36 k-points, spin-polarised): 41 s on 16 vCPUs (Intel Xeon).", "r²SCAN single point (20 atoms, 36 k-points, spin-polarised): 44 s on 4 vCPUs (Intel Xeon).", "pymatgen, Ewald sums of magnetic dipoles: 1 s on 4 vCPUs (AMD EPYC).", "Together these used 14 vCPU-minutes."]}}